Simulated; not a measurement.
{"formula": "EuRhF6", "space_group": "P-1", "property": "relaxed structure and formation energy", "method": {"name": "r²SCAN", "program": "dft", "known_error": "On oxides and halides in our tests, it missed measured formation enthalpies by 0.07 eV per atom and volumes by 1% on average. Its competing phases and elements may have used any of our builds. Put on one zero, their energies agreed within 0.13 meV per atom in nine of ten, but about one magnetic run in fifty ended in another state."}, "notes": ["The hull is built from a list of measured and predicted phases of these elements, in the same method. Most of those were relaxed by a learned potential and then loosely by DFT, which in a few left the potential's cell as it was.", "In our tests the cohesive energies of 22 transition metals missed by 0.4 eV per atom on average, and a compound carries its elements' errors in proportion.", "A label such as F1 counts that element's sites, in the structure's order.", "The formation energy is relative to distorted bcc Eu (antiferromagnetic in r²SCAN), fcc Rh and F₂ molecules.", "r²SCAN puts Eu's filled 4f levels too high, which narrows the gap of a compound of divalent Eu or closes it, and its volume can be 5% too small. It also binds trivalent Eu too weakly, by about 0.6 eV for each Eu atom beyond its usual error, in our test against measurement.", "Beside the open 4f shell of trivalent Ce, Eu or Yb, the gap in r²SCAN usually opens at the 4f levels, and was 4 to 8 times too narrow in our tests on five oxides.", "r²SCAN can choose the wrong magnetic order, or give one to a crystal that really has none."], "caution": "Some of these results are doubtful; see the notes after them.", "structure": {"cell": {"a": 5.118, "b": 5.266, "c": 5.706, "alpha": 64.86, "beta": 65.79, "gamma": 62.12}, "sites": [["Eu", "1a", 0, 0, 0], ["Rh", "1h", 0.5, 0.5, 0.5], ["F", "2i", 0.132, 0.7252, 0.7274], ["F", "2i", 0.265, 0.5705, 0.2657], ["F", "2i", 0.4194, 0.1292, 0.7387]], "relaxed_in": "r²SCAN", "before_relaxation": {"source": "a calculated one from the Alexandria database", "space_group": "R-3", "cell": {"a": 5.443, "c": 15.077}, "sites": [["Eu", "3a", 0, 0, 0], ["Rh", "3b", 0, 0, 0.5], ["F", "18f", 0.0121, 0.2999, 0.5772]]}}, "values": {"formation_energy_eV_per_atom": -2.847, "energy_above_hull_meV_per_atom": 56, "cohesive_energy_eV_per_atom": 4.46, "band_gap_eV": 0.1, "gap_is_direct": false, "least_direct_gap_eV": 0.17, "density_g_per_cm3": 5.16, "volume_Å3_per_atom": 14.84, "magnetic_order": "ferromagnetic", "kind_of_order_is_decided_in_this_method": true, "net_moment_μB_per_formula_unit": 6.0, "dimensions_of_bonding": 3, "is_polar": false, "nearest_neighbours_Å": {"Rh–F": 1.96, "Eu–F": 2.26}, "neighbours": {"Eu": "6 F (2 at 2.26 and 4 at 2.27 Å) [EuF₆ octahedron, angles 86 to 94°]", "Rh": "6 F (4 at 1.96 and 2 at 1.97 Å) [RhF₆ octahedron]", "F1": "1 Rh at 1.96 Å and 1 Eu at 2.26 Å", "F2": "1 Rh at 1.96 Å and 1 Eu at 2.27 Å", "F3": "1 Rh at 1.97 Å and 1 Eu at 2.27 Å"}, "shortest_distances_of_other_pairs_Å": {"Eu–Rh": 3.86}, "lowest_mixture_of_other_formulas": [{"formula": "RhF3", "space_group": "R-3c", "share_of_atoms": 0.5, "formation_energy_eV_per_atom": -1.811, "structure_is_from": "the Materials Project"}, {"formula": "EuF3", "space_group": "P6_3cm", "share_of_atoms": 0.5, "formation_energy_eV_per_atom": -3.995, "structure_is_by_analogy": true}], "energy_above_that_mixture_meV_per_atom": 56}, "notes_on_the_results": {"notes": ["DFT reaches this structure both by itself and after a learned potential has taken the relaxation's first steps. No distortion of lower symmetry was looked for, except any that an order of spins or orbitals brings, so the crystal may be unstable against one.", "The crystal's relaxation began in space group R-3 with 8 atoms in the primitive cell, and didn't keep that symmetry.", "Through its 6 F, Eu shares corners with 6 Rh. Through its 6 F, Rh shares corners with 6 Eu.", "The EuF₃ in the mixture lies 3 meV per atom below a measured form, which is in space group Pnma (COD 1532444).", "Another structure of this formula, one built by analogy with a form of CaRhF₆, in space group R-3, lies 2 meV per atom above the crystal, which counts as a tie, and its volume is about 3% larger.", "Its Eu has a moment of about 6 μB, which marks it as trivalent, or nearly so. The real trivalent ion has no moment in its ground state, since its orbital moment, which is left out here, cancels its spin. r²SCAN also puts its one empty majority-spin 4f level at or just above the Fermi level, which closes any real gap or makes it far too narrow.", "The band gap is indirect, from the zone-boundary point k = (0, 0, 0.5) to the zone-boundary point k = (0, 0.5, 0.5). Both edges of the gap belong to the majority spin. The least direct gap within one spin lies at the zone-boundary point k = (0.5, 0.5, 0.5). Here k is in the reciprocal axes of the conventional cell."]}, "run_times": {"relaxation_and_ground_state": ["The learned potential PET-OMat, first guess at the structure, which DFT may not use (8 atoms): 13 s on 4 vCPUs (AMD EPYC).", "r²SCAN single point, 3 runs (spin-polarised): from 30 s (8 atoms, 81 k-points) to 36 s (8 atoms, 4×4×4 k-mesh) on 4 vCPUs (Intel Xeon), summing to 1.7 min.", "r²SCAN single point (16 atoms, 200 k-points, spin-polarised): 49 s on 16 vCPUs (Intel Xeon).", "r²SCAN relaxation, 3 runs (spin-polarised): from 7 s (8 atoms, 196 k-points, 2 steps) to 25 s (16 atoms, 72 k-points, 8 steps) on 16 vCPUs, summing to 50 s.", "r²SCAN relaxation (8 atoms, 81 k-points, spin-polarised, 7 steps): 30 s on 4 vCPUs (Intel Xeon).", "r²SCAN single point, 5 runs (8 atoms, spin-polarised): from 17 s (200 k-points, light settings) to 36 s (7×7×7 k-mesh) on 4 vCPUs (Intel Xeon), summing to 2.4 min.", "r²SCAN single point, 8 runs (spin-polarised): from 15 s (16 atoms, 100 k-points, light settings) to 45 s (8 atoms, 392 k-points) on 16 vCPUs (Intel Xeon), summing to 3.5 min.", "r²SCAN single point with band energies, 3 runs (8 atoms, 392 k-points, spin-polarised): from 15 s (bands at 105 k-points) to 42 s (bands at 548 k-points) on 16 vCPUs (Intel Xeon), summing to 74 s.", "Together these used 2.0 vCPU-hours."]}}